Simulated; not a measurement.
{"formula": "CaHfCu2", "space_group": "P4/mmm", "property": "electric field gradients and quadrupole couplings", "method": {"name": "r²SCAN", "program": "dft", "known_error": "In our tests on 74 crystals, 83 quadrupole couplings of various elements lay typically 10% from the measured ones, and within 25% four times in five, though small ones can be far off."}, "notes": ["The gradients are for atoms at rest. Vzz is the tensor's principal value of largest size. A coupling is the size of eQVzz/h, for the isotope's tabulated quadrupole moment Q (Stone, IAEA, INDC(NDS)-0833, 2021).", "Spin–orbit coupling is left out, which can move the gradients at and beside Hf. In our tests it moved some heavy elements' by next to nothing, and Bi's in Bi₂Se₃ by over half."], "caution": "Some of these results are doubtful; see the notes after them.", "structure": {"cell": {"a": 3.341, "c": 6.876}, "sites": [["Ca", "1a", 0, 0, 0], ["Hf", "1b", 0, 0, 0.5], ["Cu", "2h", 0.5, 0.5, 0.304]], "relaxed_in": "r²SCAN", "starting_structure": "a calculated one from the Alexandria database"}, "values": {"sites": {"Ca": {"Vzz_1e21_V_per_m2": -2.94, "asymmetry": 0.0, "isotope": "43Ca", "quadrupole_coupling_size_MHz": 2.9, "highest_NQR_line_MHz": 0.622}, "Hf": {"Vzz_1e21_V_per_m2": 15.4, "asymmetry": 0.0, "isotope": "177Hf", "quadrupole_coupling_size_MHz": 1255, "highest_NQR_line_MHz": 269}, "Cu": {"Vzz_1e21_V_per_m2": -1.96, "asymmetry": 0.0, "Vzz_axis": "along c (towards a neighbouring Cu)", "isotope": "63Cu", "quadrupole_coupling_size_MHz": 10.4, "highest_NQR_line_MHz": 5.22}}}, "ground_state": {"method": "r²SCAN", "program": "dft", "energy_above_hull_meV_per_atom": 82, "magnetic_order": "none"}, "notes_on_the_results": {"notes": ["By Löwdin's projections, Cu's d orbitals hold 9.66 electrons, and dxy + dx²−y² − (dxz + dyz)/2 − dz² is −0.02, with z along the axis of Vzz. These counts move charge from anions to cations, so they compare only between sites with like neighbours, and to about 0.03 electron. A positive imbalance makes Vzz more positive, but uneven p orbitals, which aren't counted, often outweigh it.", "At Ca and Hf, a coarser mesh of k-points may change the gradient by up to a quarter, or by 0.04 × 10²¹ V/m² where it is small."]}, "run_times": {"this_property": ["r²SCAN single point with electric field gradients (4 atoms, 12,672 k-points): 33 s on 16 vCPUs (Intel Xeon).", "r²SCAN single point with electric field gradients (4 atoms, 5,202 k-points): 28 s on 4 vCPUs (Intel Xeon).", "r²SCAN single point (4 atoms, 2,700 k-points): 25 s on 4 vCPUs (Intel Xeon).", "Together these used 12 vCPU-minutes."]}}